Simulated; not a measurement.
{"formula": "PI3", "space_group": "P6_3", "property": "band gap", "method": {"name": "HSE06, without phonons or spin–orbit coupling, but for the values that name the coupling", "program": "dft", "known_error": ""}, "notes": ["HSE06's band edges were sought on its k-mesh, at points where the ground state's bands lie at or near their edges, and where its own levels pointed to a narrower gap. So a place that symmetry doesn't fix is usually taken from those bands, and is only rough.", "The change that spin–orbit coupling makes to the gap is from HSE06 made self-consistent with it.", "Coordinates of k are in the reciprocal axes of the conventional cell.", "The remaining notes are on the crystal's structure and ground state.", "A real form can lie above another if it is made at high pressure or temperature. DFT can also misrank two forms, as r²SCAN puts rutile above anatase, and hcp Co above bcc."], "structure": {"cell": {"a": 7.066, "c": 7.301}, "sites": [["P", "2b", "1/3", "2/3", 0], ["I", "6c", 0.025, 0.3398, 0.8561]], "relaxed_in": "r²SCAN+rVV10", "starting_structure": "a calculated one from the Materials Project"}, "values": {"band_gap_eV": 2.74, "gap_type": "indirect, but nearly direct", "valence_top_at": "near k = (0.33, 0.33, 0.17)", "conduction_bottom_at": "near k = (0.33, 0.33, 0.11)", "least_direct_gap_eV": 2.75, "least_direct_gap_at": "near k = (0.33, 0.33, 0.17)", "band_gap_with_spin_orbit_eV": 2.56, "gap_type_with_spin_orbit": "direct, or nearly so", "least_direct_gap_with_spin_orbit_eV": 2.56}, "ground_state": {"method": "r²SCAN+rVV10", "program": "dft", "energy_above_hull_meV_per_atom": 12, "band_gap_eV": 2.16, "band_gap_with_spin_orbit_eV": 2.0, "magnetic_order": "none"}, "notes_on_the_results": {"notes": ["At their nearest, the two edges' k-points lie 0.05 Å⁻¹ apart.", "The remaining notes are on the crystal's structure and ground state.", "Another structure of this formula, one built by analogy with a form of AsI₃, in space group R-3, lies 11 meV per atom below the crystal."]}, "run_times": {"this_property": ["HSE06 single point with band energies, 2 runs (8 atoms): 23 s (3×3×3 k-mesh, bands at 3 k-points) and 40 s (4×4×4 k-mesh, bands at 4 k-points) on 16 vCPUs (AMD EPYC).", "HSE06+SOC single point with band energies (8 atoms, 3×3×3 k-mesh, bands at 3 k-points): 1.8 min on 32 vCPUs (AMD EPYC).", "Together these used 74 vCPU-minutes."]}}